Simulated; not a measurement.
{"formula": "Cs2In2(Te4O10)(TeO3)2", "space_group": "P-1", "property": "relaxed structure and ground state", "method": {"name": "MS2", "program": "VASP 6.6.1", "in_general": "The crystal is relaxed with density functional theory in VASP, a plane-wave PAW code, using MS2, a meta-GGA functional, with spin. DFT starts from a learned potential's guess (PET-MAD or PET-OMat) where that lies near the starting structure, and from the starting structure too where the guess goes far. A few collinear magnetic orders are tried wherever a moment survives, and the relaxation keeps the starting symmetry unless such an order lowers it. All this is at 0 K, for perfectly ordered crystals, without zero-point energy, spin–orbit coupling, a Hubbard U or long-range dispersion forces. VASP gives the energies, forces and stresses, and our own optimiser moves the atoms and the cell, with the stress corrected for the finite cutoff. In our tests, runs on one structure settled in states up to 0.17 eV per atom apart, and volumes were up to 8% too small."}, "notes": ["Its formula, as written here, counts as 2 formula units."], "structure": {"cell": {"a": 5.813, "b": 7.918, "c": 11.262, "alpha": 78.5, "beta": 89.59, "gamma": 71.22}, "sites": [["Cs", "2i", 0.1614, 0.6161, 0.3392], ["In", "1a", 0, 0, 0], ["In", "1f", 0.5, 0, 0.5], ["Te", "2i", 0.062, 0.8349, 0.6515], ["Te", "2i", 0.2172, 0.5213, 0.9205], ["Te", "2i", 0.483, 0.0255, 0.1624], ["O", "2i", 0.1085, 0.4765, 0.1023], ["O", "2i", 0.1812, 0.224, 0.4225], ["O", "2i", 0.1655, 0.7677, 0.9168], ["O", "2i", 0.2273, 0.587, 0.7328], ["O", "2i", 0.2512, 0.1243, 0.9066], ["O", "2i", 0.2714, 0.8924, 0.1516], ["O", "2i", 0.2656, 0.8306, 0.5215], ["O", "2i", 0.3985, 0.0716, 0.675]], "relaxed_in": "MS2", "starting_structure": "a measured one from the Crystallography Open Database", "before_relaxation": {"space_group": "P-1", "cell": {"a": 5.808, "b": 7.746, "c": 11.288, "alpha": 79.55, "beta": 89.42, "gamma": 69.38}, "sites": [["Cs", "2i", 0.1813, 0.61, 0.3391], ["In", "1a", 0, 0, 0], ["In", "1f", 0.5, 0, 0.5], ["Te", "2i", 0.0766, 0.8259, 0.6523], ["Te", "2i", 0.2215, 0.5085, 0.9205], ["Te", "2i", 0.4861, 0.0241, 0.1659], ["O", "2i", 0.1107, 0.465, 0.1026], ["O", "2i", 0.1648, 0.2218, 0.4293], ["O", "2i", 0.184, 0.7561, 0.9228], ["O", "2i", 0.2338, 0.5731, 0.7342], ["O", "2i", 0.2395, 0.1287, 0.9023], ["O", "2i", 0.2743, 0.8955, 0.1481], ["O", "2i", 0.2936, 0.8137, 0.5306], ["O", "2i", 0.4068, 0.0767, 0.6727]]}}, "values": {"volume_Å3_per_atom": 18.46, "density_g_per_cm3": 5.25, "formation_energy_eV_per_atom": -1.356, "band_gap_eV": 3.33, "least_direct_gap_eV": 3.4, "magnetic_order": "none"}, "measured": ["Measured at 298 K: a = 5.808 Å, b = 7.746 Å, c = 11.288 Å, α = 79.55°, β = 89.42° and γ = 69.38° (Bae et al., Inorganic Chemistry, 2014; COD 4341257). The relaxed volume is 2.9% larger. In the measured cell, the relaxed fractional coordinates put every atom within 0.19 Å of its measured place."], "notes_on_the_results": {"notes": ["Relaxed Cs₂In₂(Te₄O₁₀)(TeO₃)₂ (its formula unit is taken as CsInTe₃O₈): space group P-1, 26 atoms in the primitive cell, 18.46 Å³ per atom, 5.25 g/cm³", "Neighbours: Cs has 9 O at 2.95 to 3.56 Å [2 more O at 4.04 to 4.07 Å]. In1 and In2 have 6 O at 2.15 to 2.18 Å [InO₆ octahedron, angles 86 to 94°]. Te1 and Te3 have 3 O at 1.87 to 1.92 Å [TeO₃ trigonal pyramid]. Te2 has 4 O at 1.87 to 2.13 Å. O1 has 2 Te at 1.91 and 2.13 Å (102° apart) and 1 Cs at 3.14 Å. O2 has 1 Te at 1.87 Å, 1 In at 2.15 Å (Te–O–In 116°) and 2 Cs at 3.02 and 3.53 Å. O3 has 1 Te at 1.87 Å and 1 In at 2.17 Å (Te–O–In 147°). O4 has 2 Te at 1.92 and 2.08 Å (118° apart) and 2 Cs at 3.35 and 3.56 Å. O5 and O8 have 1 Te at 1.88 to 1.89 Å, 1 In at 2.17 to 2.18 Å (Te–O–In 118 to 136°) and 1 Cs at 3.38 to 3.51 Å. O6 and O7 have 1 Te at 1.87 to 1.88 Å, 1 In at 2.17 to 2.18 Å (Te–O–In 116 to 119°) and 1 Cs at 2.95 to 3.09 Å.", "Formation energy: −1.356 eV per atom, from bcc Cs (space group Im-3m), tetragonal In (space group I4/mmm), trigonal Te (space group P3_121) and O₂ molecules.", "Magnetism: no moments survive from a start with parallel spins.", "Band gap (MS2): 3.33 eV, indirect, from a point near k = (0.18, 0.53, 0.43) to a point near k = (0.5, 0.25, 0.25). The least direct gap is 3.40 eV, at a point near k = (0.54, 0.34, 0.39). Here k is in the reciprocal axes of the conventional cell."]}, "run_times": {"this_calculation": ["The learned potential PET-MAD, first guess at the structure, which DFT may not use (26 atoms): 19 s on 4 vCPUs (Intel Xeon).", "VASP, MS2 single point, 2 runs (26 atoms): 8.4 min (12 k-points, spin-polarised, light settings) and 9.2 min (48 k-points) on 16 vCPUs.", "The learned potential PET-OMat, finite-difference Hessian to precondition DFT's relaxation (26 atoms): 15 s on 4 vCPUs (Intel Xeon).", "VASP, MS2 relaxation (26 atoms, 12 k-points, 6 steps): 16 min on 16 vCPUs (AMD EPYC).", "VASP, MS2 single point with band energies (26 atoms, 24 k-points, bands at 187 k-points): 40 min on 16 vCPUs (AMD EPYC).", "Together these used 20 vCPU-hours."]}}